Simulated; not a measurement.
{"formula": "C26H26Br2N4O2", "space_group": "P-1", "property": "refractive index and optical absorption", "method": {"name": "r²SCAN+rVV10 by independent particles, moved to HSE06's gap, without excitons, local fields, phonons or spin–orbit coupling", "program": "dft", "known_error": "In our tests on three crystals of molecules or rare-gas atoms the refractive index was 6 to 9% too high, partly because their relaxed cells are denser than the measured ones."}, "notes": ["Local fields, which are strong in a molecule or a molecular ion, would lower the index most along its bonds, and can halve the birefringence, though they hardly changed a carbonate's.", "The onsets rest on HSE06's gap, which is too narrow in such crystals, and leave out excitons, which lower a real edge and so take back much of that error, or reverse it. In our two tests, that gap lay 0.3 and 0.4 eV above the measured edge of absorption.", "Coordinates of k are in the reciprocal axes of the conventional cell."], "caution": "The crystal's structure or ground state is in some doubt; see the notes after the results.", "structure": {"cell": {"a": 4.651, "b": 7.524, "c": 16.749, "alpha": 95.63, "beta": 91.79, "gamma": 94.7}, "sites": [["C", "2i", 0.0833, 0.0024, 0.4669], ["C", "2i", 0.0884, 0.1542, 0.4137], ["C", "2i", 0.1459, 0.1969, 0.0628], ["C", "2i", 0.196, 0.1548, 0.2109], ["C", "2i", 0.2687, 0.2903, -0.0047], ["C", "2i", 0.282, 0.8803, 0.4311], ["C", "2i", 0.2982, 0.2641, 0.1437], ["C", "2i", 0.3343, 0.2647, 0.6711], ["C", "2i", 0.3458, 0.23, 0.2907], ["C", "2i", 0.3948, 0.2101, 0.9331], ["C", "2i", 0.3823, 0.7156, 0.4444], ["C", "2i", 0.3963, 0.9591, 0.364], ["C", "2i", 0.4204, 0.3581, 0.6074], ["H", "2i", -0.0384, 0.154, 0.216], ["H", "2i", 0.0845, 0.7825, 0.9334], ["H", "2i", 0.1603, 0.0524, 0.0511], ["H", "2i", 0.2567, 0.435, -0.0003], ["H", "2i", 0.2422, 0.0151, 0.1969], ["H", "2i", 0.2665, 0.4063, 0.1587], ["H", "2i", 0.2765, 0.3618, 0.31], ["H", "2i", 0.3053, 0.6447, 0.4934], ["H", "2i", 0.3362, 0.485, 0.5992], ["H", "2i", 0.4088, 0.066, 0.9268], ["H", "2i", 0.4848, 0.2839, 0.8859], ["H", "2i", 0.42, 0.7573, 0.7145], ["H", "2i", 0.4682, 0.7417, 0.8613], ["O", "2i", 0.0485, 0.714, 0.5821], ["N", "2i", 0.2827, 0.1192, 0.3552], ["N", "2i", 0.4167, 0.1067, 0.6862], ["Br", "2i", 0.0854, 0.371, 0.7466]], "relaxed_in": "r²SCAN+rVV10", "starting_structure": "a measured one from the Crystallography Open Database"}, "values": {"refractive_index_at_long_wavelengths": 1.9, "electronic_permittivity": 3.62, "refractive_index_at_589_nm": 1.8, "refractive_index_at_589_nm_by_polarisation": {"at 21° from a": 1.33, "at 38° from b": 1.9, "at 42° from c": 2.11}, "birefringence_at_long_wavelengths": 0.677, "birefringence_at_589_nm": 0.779, "abbe_number": null, "onset_of_direct_absorption_at_1_per_μm_eV": 1.86, "onset_above_band_gap_eV": 0.0, "onset_of_direct_absorption_at_10_per_μm_eV": 1.89, "direct_absorption_at_589_nm_per_μm": 6.4, "efficiency_of_an_ideal_solar_cell_0.5_μm_thick_by_direct_absorption_percent": 24.6}, "ground_state": {"method": "r²SCAN+rVV10", "program": "dft", "energy_above_hull_meV_per_atom": 237, "magnetic_order": "none"}, "notes_on_the_results": {"notes": ["Every transition is moved up by 0.57 eV, which makes the least direct gap 1.86 eV, as in HSE06. That is also its band gap.", "The transition across r²SCAN+rVV10's least direct gap, at the zone-boundary point k = (0.5, −0.5, 0.5), is weak: its Kane energy 2|p|²/m is 0.50 eV, as a mean over polarisations. The first transition at that point whose mean Kane energy is 1 eV or more lies 1.21 eV higher. But absorption is strong just above that gap, so the transition across the least direct gap doesn't describe the edge.", "Some polarisation reaches 1 per μm at 1.86 eV, and at 4.16 eV all of them do, a spread of 2.30 eV. The first polarisation lies at 31° from a and the last at 41° from a, 57° apart. In between, the strongest absorption falls back to 1.7 per μm, at 2.90 eV.", "Up to 9 eV, the mean ε₂, smoothed by 0.1 eV, has 8 peaks, of which the lowest in energy and the most prominent are 1.9 at 2.0 eV, 3.0 at 4.3 eV, 2.2 at 5.5 eV and 3.9 at 6.5 eV.", "Light of 589 nm lies above the direct gap, so the index there is the real part of a complex one, which we haven't tested and which can change fast with the wavelength. The mean index doesn't rise from 656 nm to 486, where it is 2.52 and 1.99, so it has no Abbe number.", "Sunlight (AM1.5G) offers 18.1 mA/cm² above the band gap of 1.86 eV, of which a film 500 nm thick on a mirror, with no reflection at its front, absorbs 17.2. With only the radiative loss of a perfect absorber with that gap, a film's efficiency would be 24.6%.", "The remaining notes are on the crystal's structure and ground state.", "Its volume ends 5% smaller than in the measured structure from which it began. The calculation leaves out thermal and zero-point expansion.", "In our tests on crystals of molecules, so narrow a gap in r²SCAN+rVV10 was typically 25 to 40% narrower than HSE06's, which may itself be too narrow."]}, "run_times": {"this_property": ["HSE06 single point with band energies (60 atoms, 24 k-points, bands at 4 k-points): 67 s on 32 vCPUs (Intel Xeon).", "r²SCAN+rVV10 single point with independent-particle optics (60 atoms, 32 k-points, 231 bands, k·p interpolation between the k-points): 85 s on 16 vCPUs (Intel Xeon).", "r²SCAN+rVV10 single point with independent-particle optics (60 atoms, 32 k-points, 1 k-point for the optics, 72 empty bands): 24 s on 16 vCPUs (AMD EPYC).", "Together these used 65 vCPU-minutes."]}}